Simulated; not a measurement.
{"formula": "PdGeTe4", "space_group": "P2/m", "property": "optical response and colour of a metal", "method": {"name": "r²SCAN+rVV10", "program": "dft", "known_error": "In our tests on 21 metals, its reflectance near 633 nm missed the measured one by 4 percentage points in the median, but by 19 to 28 in copper, TiN and AuAl₂, and in an earlier test by 38 in VN."}, "notes": ["The spectrum is that of independent particles, without local fields or spin–orbit coupling. The free electrons' damping isn't calculated, but taken as 0.1 eV. The transitions between bands are smeared by 0.1 eV, and their lifetimes, which would smooth peaks and dips, are left out.", "A reflectance is a flat surface's at normal incidence, and the colour is that of its mirror reflection in daylight. They and ε are means over polarisations. The film is free-standing and has that mean ε, and the sunlight is AM1.5G. The sphere is far smaller than the wavelength, and a value for a range is a mean over photon energy.", "Local fields would change ε most for light polarised perpendicular to its layers.", "The lowest plasmon is taken as the first energy at which ε₁ rises through zero with an ε₂ under 2, or under 5 if that zero is sharp. The strongest peak of energy loss can lie far higher. Over 8 eV ε₁ often grazes zero, so the plasmon can be many eV wide, and another zero could have counted. Its energy hasn't been tested against measurement."], "structure": {"cell": {"a": 5.333, "b": 4.09, "c": 7.023, "beta": 90.07}, "sites": [["Pd", "1a", 0, 0, 0], ["Ge", "1f", 0, 0.5, 0.5], ["Te", "2m", 0.2886, 0, 0.6815], ["Te", "2n", 0.2742, 0.5, 0.1539]], "relaxed_in": "r²SCAN+rVV10", "starting_structure": "a calculated one from the Alexandria database"}, "values": {"unscreened_plasma_energy_of_free_electrons_eV": 5.59, "least_unscreened_plasma_energy_over_polarisations_eV": 5.31, "polarisation_of_plasmon_and_onset": "in the direction in which the crystal conducts best", "lowest_plasmon_eV": 17.84, "interband_onset_eV": null, "reflectance_percent": {"450 nm": 78, "550 nm": 81, "633 nm": 82, "650 nm": 81}, "permittivity_at_633_nm": {"ε1": -29, "ε2": 21}, "interband_ε2": {"0.5 eV": 89, "0.75 eV": 78, "1 eV": 82, "1.25 eV": 62, "1.5 eV": 43, "2 eV": 19, "3 eV": 5.4, "5 eV": 4.7}, "plasmonic_quality_−ε1/ε2_at_633_nm": 1.4, "colour_CIELAB": {"L*": 92, "a*": -1, "b*": 3, "C*": 3}, "sunlight_absorbed_by_an_opaque_piece_percent": 22, "daylight_through_a_10_nm_film_percent": 20, "width_of_hyperbolic_range_eV": 0.0, "absorption_of_a_small_sphere_in_water_um2_per_um3": {"400 to 700 nm": 13, "700 to 1350 nm": 2.1}, "mean_interband_ε2_from_800_to_2500_nm": 71}, "ground_state": {"method": "r²SCAN+rVV10", "program": "dft", "energy_above_hull_meV_per_atom": 23, "magnetic_order": "none"}, "notes_on_the_results": {"notes": ["The free electrons' plasma energy is 5.59 eV (6.0 at 10° from a, 5.4 along b and 5.3 nearly perpendicular to the ab plane). The plasmon is given for light polarised in the direction in which the crystal conducts best. With the transitions between bands, the lowest plasmon lies at 17.84 eV, where that polarisation's ε₁ rises through zero and ε₂, with the free electrons' part, is 0.40.", "Up to 8 eV, the mean ε₂ of the transitions between bands has a local peak of 5.2 at 7.0 eV. For light polarised in the direction in which the crystal conducts best, the ε₂ of the transitions between bands is already over 1 at 0.3 eV, the lowest energy that is looked at, so no onset is given. A clear window, in which it stays under 1 just above the plasmon, is looked for only where the plasmon lies under 5 eV.", "At 633 nm, depending on the polarisation, the reflectance runs from 80 to 84%, a contrast of 3 points by the unrounded values.", "The absorption of a small sphere of it in water has no strong, clear peak between 0.5 and 5 eV, but rises to 114 μm² per μm³ by 5 eV. The sphere's plasmon needs ε₁ near −3.5 and a small ε₂.", "From 5.71 eV to 6.85 eV, ε₁ is negative for one polarisation and positive for another, and that is the widest of several such stretches. But to count as hyperbolic it has to be larger in size than ε₂ in both, and no such range is 0.05 eV wide. Within that stretch it comes nearest at 6.29 eV, where ε is −0.67 + 3.2i at 15° from a and 0.75 + 3.7i along b."]}, "run_times": {"this_property": ["r²SCAN+rVV10 single point with independent-particle optics (6 atoms, 378 k-points, 189-point k-mesh for the optics, 99 bands, k·p interpolation between the k-points): 2.1 min on 4 vCPUs (AMD EPYC)."]}}